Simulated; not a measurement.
{"material": "amorphous SiO₂/largely crystalline HfO₂ with an oxide layer of 75% Pb and 25% Ce", "family": "dipole layers between amorphous silica and largely crystalline hafnia", "design": {"dopant": "Pb", "codopant": "Ce", "share": 25}, "added_cations_1e14_per_cm2": {"Ce": 1.81, "Pb": 5.44}, "method": "Learned potentials made this structure. NEP89 quenched the two films, and PET-MAD relaxed them, and then, with every mass set to 25 u, melted the middle of the stack at 5000 K, held it at 3200 K for 4.5 ps, cooled it to 1400 K in 9 ps and then to 100 K, and relaxed it. r²SCAN at 500 eV (PAW, Γ point, dipole correction) then relaxed it for up to 12 steps, towards 0.12 eV/Å. Atoms tagged 0 stayed where the potentials put them, and those tagged 2 moved as one body. The undoped stacks' and crystalline oxides' values were calculated beforehand in the DFT code, with the same PAW files. A threshold shift is the vacuum step of a blank, which is the same stack with a layer of HfO₂, less this stack's.", "check_against_measurements": "This method missed its check: for six elements, differences between mean shifts were 0.32 V off, where 0.25 was allowed and predicting no change gives 0.44. That supports a large change's direction, and not its size. The other quantities are unchecked. No measured shift was compared for Ce. No measured shift was compared for Pb.", "limits": "There is no silicon channel, gate metal or fixed charge, and the layer was put at the interface by hand. The potentials have no explicit long-range electrostatics. PET-MAD's energies favour large dipoles more than r²SCAN's do, so it probably exaggerates differences between layers. The slab's free faces can set its gap. The melt's height is fixed by an assumed volume for each oxide, which the added thickness mostly repeats.", "note": "This is one small glass. Its step scatters from glass to glass by 0.6 to 1.2 V, depending on the layer, so only the mean of many is a prediction. A state's shares are as the DFT code divides it among the atoms, and another division would give other shares.", "zero_of_the_shifts": "The blank only adds HfO₂ to HfO₂, which should shift nothing, yet its vacuum step lies 0.26 ± 0.05 V from that of the stack with no layer, for an unknown cause. So the zero of these shifts is unsure by about that much, and those from the blank were mostly more negative than the measured ones.", "threshold_shift_of_all_cells_V": {"mean": -0.707, "standard_error": 0.065, "cells": 122, "mean_from_the_stack_with_no_layer": -0.448}, "r2SCAN": {"vacuum_step_hafnia_less_silica_eV": -0.901, "slab_gap_eV": 1.054, "highest_filled_state_shares": {"Si": 0.02, "O": 0.72, "Hf": 0.02, "Pb": 0.24, "Ce": 0.01}, "lowest_empty_state_shares": {"Si": 0.0, "O": 0.04, "Hf": 0.0, "Pb": 0.0, "Ce": 0.96}, "threshold_shift_V": -1.121, "largest_force_left_eV_per_angstrom": 0.115, "dopants": {"Ce": {"effective_coordination_number": 5.24, "oxygen_bond_angstrom": 2.284, "share_of_its_oxygens_on_Si": 0.17, "share_of_its_oxygens_on_Hf": 0.83}, "Pb": {"effective_coordination_number": 3.7, "oxygen_bond_angstrom": 2.371, "share_of_its_oxygens_on_Si": 0.5, "share_of_its_oxygens_on_Hf": 0.61}}, "Si_O_Si_bridges": 43, "oxygens_on_one_Si": 10, "O_O_bonds": 0}, "structure_from_the_learned_potentials": {"cell_angstrom": [10.5, 10.5, 30.0], "elements": "Si O Si O Si O Si Si O O O Si O Si O O O Si O O O O Si O Si O O O O Si O O O O O O Si Si Si Si Si O O O O O Si O O O O O O O O O Si O O O Si Si O O O Si O Si O O Si Si O O Hf Hf O O Hf O Hf O O O O Hf Hf O Hf O Hf O O Hf O O O O O Hf O Hf O O O O Hf O O O O Hf O O Hf O O Hf Hf O O Hf O Hf Hf O Hf O O O Hf O O O Hf O O O O O O Hf Hf O O Pb O Pb Pb O O Pb O O O Ce O Pb O Pb Ce O", "tags": "010100001111110111111101100110010010111010000111100000100001010011010010121221122121122112221112211121211111221211112211122212121221221222121222111111111111111111", "positions_angstrom": [[3.743, 9.258, 7.513], [4.693, 1.869, 11.339], [0.996, 9.025, 6.671], [2.895, 0.618, 12.632], [5.669, 6.847, 7.679], [3.729, 0.395, 7.726], [1.188, 6.043, 6.352], [9.689, 3.949, 6.12], [7.119, 9.699, 11.967], [10.114, 7.138, 15.267], [8.165, 4.672, 12.151], [8.714, 1.526, 9.511], [9.653, 8.942, 11.996], [1.87, 4.032, 10.891], [6.398, 7.084, 9.104], [8.372, 8.742, 9.689], [2.04, 4.86, 12.296], [8.374, 6.234, 12.483], [0.565, 4.616, 10.074], [9.028, 0.535, 10.709], [7.659, 6.614, 13.892], [1.569, 2.438, 11.086], [3.985, 4.706, 6.473], [6.088, 3.884, 10.708], [2.923, 4.478, 13.66], [5.349, 4.508, 5.547], [6.988, 3.467, 7.381], [8.562, 3.006, 10.191], [1.703, 4.266, 14.724], [10.188, 5.199, 8.786], [9.614, 4.097, 7.748], [9.463, 4.667, 15.312], [8.946, 6.193, 9.071], [3.477, 3.138, 6.712], [1.216, 7.832, 10.694], [4.702, 2.614, 8.793], [4.174, 1.614, 12.864], [0.919, 8.079, 14.988], [4.699, 3.121, 10.303], [4.295, 1.884, 7.409], [7.489, 3.398, 11.379], [2.595, 9.152, 6.364], [4.532, 5.652, 7.724], [8.241, 4.316, 5.415], [0.747, 9.041, 8.282], [3.393, 4.104, 10.313], [0.319, 7.848, 12.07], [9.986, 6.461, 12.353], [1.23, 8.176, 13.379], [8.18, 1.117, 6.377], [0.695, 7.567, 6.005], [9.844, 1.242, 8.386], [0.072, 10.287, 6.183], [0.232, 5.026, 5.534], [1.652, 10.356, 10.444], [2.716, 5.594, 5.948], [6.854, 4.629, 6.23], [5.634, 1.477, 6.596], [7.288, 1.22, 8.788], [5.129, 0.991, 13.998], [9.772, 1.103, 6.735], [8.448, 9.581, 11.104], [5.046, 8.304, 7.176], [3.22, 8.6, 8.906], [7.574, 6.957, 11.302], [7.858, 7.214, 9.729], [6.85, 6.189, 6.739], [1.727, 8.959, 9.595], [0.929, 5.877, 7.963], [10.278, 2.436, 5.936], [1.57, 0.91, 11.691], [7.044, 1.832, 7.292], [6.009, 6.928, 16.018], [3.106, 2.969, 22.572], [8.242, 6.315, 15.893], [1.857, 6.461, 24.158], [5.96, 4.715, 24.582], [0.881, 9.543, 15.69], [8.866, 10.094, 20.334], [0.71, 4.712, 24.585], [1.857, 2.963, 24.158], [0.679, 6.32, 19.635], [8.355, 2.962, 22.573], [4.39, 3.121, 18.574], [9.533, 1.957, 15.225], [9.769, 8.211, 23.054], [7.107, 2.963, 24.159], [4.074, 5.485, 14.221], [2.586, 3.01, 17.481], [0.713, 8.212, 24.579], [4.519, 8.215, 23.054], [5.634, 9.965, 22.769], [10.007, 9.505, 18.729], [6.266, 8.344, 17.675], [6.006, 9.62, 16.138], [0.712, 1.214, 24.581], [8.354, 6.466, 22.572], [4.439, 1.224, 20.887], [8.049, 6.393, 19.733], [0.875, 5.455, 16.123], [3.153, 4.717, 24.531], [6.309, 6.137, 20.46], [0.383, 6.46, 22.769], [4.933, 9.847, 18.493], [2.75, 5.104, 17.242], [8.18, 7.767, 17.313], [5.599, 10.067, 20.323], [4.283, 4.94, 20.901], [0.385, 2.964, 22.768], [3.104, 9.962, 22.571], [9.663, 1.313, 20.926], [9.77, 4.711, 23.055], [7.03, 1.967, 16.646], [9.885, 5.806, 17.614], [8.711, 3.158, 16.611], [2.659, 1.011, 17.3], [8.404, 1.217, 24.53], [1.856, 9.962, 24.156], [9.518, 7.428, 19.035], [9.6, 8.32, 20.944], [8.972, 3.148, 18.636], [9.77, 1.214, 23.055], [5.962, 1.213, 24.584], [7.106, 6.464, 24.157], [3.736, 3.067, 20.416], [3.154, 8.213, 24.529], [0.133, 4.423, 19.175], [3.154, 1.215, 24.524], [5.015, 8.163, 20.955], [8.401, 4.714, 24.527], [4.519, 4.715, 23.055], [9.67, 4.268, 20.879], [8.405, 8.214, 24.531], [8.354, 9.965, 22.573], [8.134, 2.844, 20.489], [5.633, 2.964, 22.77], [3.104, 6.464, 22.572], [5.962, 8.216, 24.581], [0.609, 3.544, 17.199], [0.381, 9.962, 22.769], [7.239, 4.67, 16.582], [4.522, 1.213, 23.053], [7.108, 9.964, 24.16], [5.633, 6.466, 22.767], [0.375, 0.88, 12.775], [7.416, 0.432, 13.792], [4.161, 3.081, 16.095], [1.73, 9.558, 17.866], [2.917, 6.816, 20.27], [5.454, 6.591, 18.644], [3.587, 3.046, 13.338], [5.263, 7.418, 13.95], [7.162, 0.967, 20.313], [6.692, 4.202, 20.474], [1.927, 3.352, 19.538], [5.214, 1.047, 16.558], [7.231, 9.042, 19.466], [9.901, 3.233, 13.307], [7.545, 2.332, 12.566], [1.197, 1.146, 14.892], [4.97, 5.004, 16.804], [2.007, 7.171, 15.769]]}, "structure_after_r2SCAN": {"cell_angstrom": [10.5, 10.5, 30.0], "elements": "Si O Si O Si O Si Si O O O Si O Si O O O Si O O O O Si O Si O O O O Si O O O O O O Si Si Si Si Si O O O O O Si O O O O O O O O O Si O O O Si Si O O O Si O Si O O Si Si O O Hf Hf O O Hf O Hf O O O O Hf Hf O Hf O Hf O O Hf O O O O O Hf O Hf O O O O Hf O O O O Hf O O Hf O O Hf Hf O O Hf O Hf Hf O Hf O O O Hf O O O Hf O O O O O O Hf Hf O O Pb O Pb Pb O O Pb O O O Ce O Pb O Pb Ce O", "tags": "010100001111110111111101100110010010111010000111100000100001010011010010121221122121122112221112211121211111221211112211122212121221221222121222111111111111111111", "positions_angstrom": [[3.743, 9.258, 7.513], [4.66, 1.775, 11.293], [0.996, 9.025, 6.671], [2.834, 0.568, 12.607], [5.669, 6.847, 7.679], [3.729, 0.395, 7.726], [1.188, 6.043, 6.352], [9.689, 3.949, 6.12], [7.123, 9.631, 11.94], [10.064, 6.86, 15.163], [8.14, 4.601, 12.168], [8.712, 1.502, 9.515], [9.665, 8.887, 11.995], [1.837, 4.0, 10.892], [6.398, 7.084, 9.104], [8.391, 8.71, 9.688], [2.02, 4.836, 12.289], [8.372, 6.164, 12.45], [0.553, 4.597, 10.062], [9.031, 0.493, 10.694], [7.658, 6.547, 13.856], [1.51, 2.411, 11.094], [3.985, 4.706, 6.473], [6.05, 3.834, 10.747], [2.872, 4.383, 13.638], [5.349, 4.508, 5.547], [6.988, 3.467, 7.381], [8.544, 2.968, 10.215], [1.634, 4.091, 14.659], [10.188, 5.199, 8.786], [9.614, 4.097, 7.748], [9.35, 4.406, 15.235], [8.946, 6.193, 9.071], [3.477, 3.138, 6.712], [1.235, 7.814, 10.688], [4.702, 2.614, 8.793], [4.127, 1.538, 12.816], [0.84, 7.858, 14.976], [4.672, 3.073, 10.314], [4.295, 1.884, 7.409], [7.456, 3.336, 11.397], [2.595, 9.152, 6.364], [4.532, 5.652, 7.724], [8.241, 4.316, 5.415], [0.747, 9.041, 8.282], [3.362, 4.043, 10.321], [0.32, 7.777, 12.05], [9.975, 6.388, 12.27], [1.216, 8.026, 13.386], [8.18, 1.117, 6.377], [0.695, 7.567, 6.005], [9.844, 1.242, 8.386], [0.072, 10.287, 6.183], [0.232, 5.026, 5.534], [1.646, 10.354, 10.391], [2.716, 5.594, 5.948], [6.854, 4.629, 6.23], [5.634, 1.477, 6.596], [7.288, 1.22, 8.788], [5.064, 0.884, 13.947], [9.772, 1.103, 6.735], [8.464, 9.54, 11.102], [5.046, 8.304, 7.176], [3.22, 8.6, 8.906], [7.556, 6.891, 11.287], [7.854, 7.195, 9.731], [6.85, 6.189, 6.739], [1.728, 8.942, 9.587], [0.929, 5.877, 7.963], [10.278, 2.436, 5.936], [1.523, 0.868, 11.656], [7.044, 1.832, 7.292], [5.965, 6.661, 15.937], [2.982, 2.733, 22.427], [8.163, 6.066, 15.832], [1.733, 6.225, 24.013], [5.836, 4.48, 24.437], [0.707, 9.307, 15.692], [8.762, 9.873, 20.194], [0.587, 4.476, 24.439], [1.734, 2.728, 24.013], [0.569, 6.06, 19.458], [8.231, 2.727, 22.427], [4.296, 2.886, 18.459], [9.417, 1.707, 15.138], [9.645, 7.976, 22.909], [6.983, 2.728, 24.014], [4.001, 5.37, 14.273], [2.481, 2.766, 17.399], [0.589, 7.976, 24.433], [4.396, 7.98, 22.909], [5.51, 9.729, 22.623], [9.904, 9.282, 18.595], [6.163, 8.1, 17.56], [5.773, 9.314, 15.948], [0.588, 0.978, 24.436], [8.23, 6.231, 22.426], [4.328, 0.984, 20.743], [7.873, 6.209, 19.577], [0.781, 5.227, 16.079], [3.03, 4.481, 24.385], [6.16, 5.915, 20.348], [0.259, 6.224, 22.623], [4.85, 9.642, 18.344], [2.666, 4.861, 17.174], [8.09, 7.573, 17.185], [5.494, 9.848, 20.191], [4.156, 4.716, 20.75], [0.261, 2.728, 22.623], [2.98, 9.727, 22.425], [9.552, 1.09, 20.781], [9.646, 4.476, 22.91], [6.905, 1.668, 16.535], [9.709, 5.548, 17.499], [8.548, 2.888, 16.519], [2.584, 0.769, 17.215], [8.28, 0.981, 24.385], [1.732, 9.726, 24.01], [9.387, 7.197, 18.919], [9.488, 8.082, 20.798], [8.848, 2.891, 18.517], [9.646, 0.978, 22.909], [5.838, 0.978, 24.438], [6.982, 6.229, 24.012], [3.627, 2.833, 20.295], [3.03, 7.978, 24.384], [0.009, 4.159, 19.07], [3.03, 0.98, 24.378], [4.925, 7.923, 20.796], [8.277, 4.479, 24.382], [4.396, 4.479, 22.91], [9.528, 4.05, 20.744], [8.281, 7.978, 24.385], [8.23, 9.73, 22.428], [7.992, 2.61, 20.366], [5.51, 2.728, 22.624], [2.981, 6.228, 22.426], [5.839, 7.981, 24.436], [0.517, 3.316, 17.104], [0.257, 9.727, 22.623], [7.104, 4.404, 16.47], [4.398, 0.978, 22.907], [6.984, 9.728, 24.014], [5.509, 6.23, 22.622], [0.313, 0.765, 12.709], [7.372, 0.315, 13.799], [4.031, 2.825, 15.995], [1.624, 9.308, 17.834], [2.791, 6.588, 20.099], [5.309, 6.374, 18.498], [3.588, 2.994, 13.257], [5.261, 7.334, 13.918], [7.047, 0.749, 20.198], [6.564, 3.984, 20.328], [1.818, 3.112, 19.435], [5.039, 0.769, 16.421], [7.13, 8.85, 19.304], [9.852, 3.089, 13.264], [7.503, 2.251, 12.57], [1.047, 0.89, 14.848], [4.859, 4.776, 16.666], [1.916, 6.983, 15.813]]}, "run_times": ["melt and quench of 2 cells with the learned potential PET-MAD, 64 runs (162 atoms): 2,190 to 7,304 s each on 4 vCPUs (AMD EPYC, Intel Xeon).", "r²SCAN relaxation, 128 runs (162 atoms): 320 to 14,587 s each on 16 vCPUs (AMD EPYC, Intel Xeon).", "HSE06 single point, 3 runs (162 atoms): 591 to 923 s each on 16 vCPUs (AMD EPYC)."]}